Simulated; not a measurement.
{"formula": "Cs3Tl3CdCl8", "space_group": "R-3m", "property": "spin–orbit splittings at the band edges", "method": {"name": "r²SCAN with spin–orbit coupling", "program": "dft", "known_error": "In our tests on 11 semiconductors with no atom heavier than tellurium, r²SCAN's split-off energies were typically 5% under the measured ones (in Carrier and Wei, arXiv:cond-mat/0403409), while its gaps are usually too narrow, and its spin splittings have had only one test against measurement (Sakano et al., arXiv:1205.3005)."}, "notes": ["The bands, and so the gap, were made self-consistent with spin–orbit coupling, with no atom moved.", "The crystal has an inversion, which with time reversal keeps every level twofold, so no band's spins are split.", "Coordinates of k are in the reciprocal axes of the conventional cell.", "The remaining notes are on the crystal's structure and ground state.", "Without spin–orbit coupling, the gap in r²SCAN+rVV10 of a halide of Tl or Pb is typically about 10% too narrow.", "With spin–orbit coupling a gap in r²SCAN+rVV10 is usually too narrow, so it needn't be nearer the real one than the gap without."], "values": {"r²SCAN_gap_without_the_coupling_eV": 4.07, "r²SCAN_gap_with_the_coupling_eV": 3.79, "valence_top_at": "zone-boundary point k = (0, 0, 1.5)", "conduction_bottom_at": "zone-boundary point k = (0, 0, 1.5)", "valence_spin_splitting_meV": 0, "valence_spin_splitting_coefficient_α_eV_Å": 0, "conduction_spin_splitting_meV": 0, "conduction_spin_splitting_coefficient_α_eV_Å": 0}, "structure": {"cell": {"a": 9.483, "c": 21.448}, "sites": [["Cs", "9d", 0.5, 0, 0.5], ["Tl", "9e", 0.5, 0, 0], ["Cd", "3b", 0, 0, 0.5], ["Cl", "6c", 0, 0, 0.2583], ["Cl", "18h", 0.1321, 0.8679, 0.5726]], "relaxed_in": "r²SCAN+rVV10", "starting_structure": "a calculated one from the Alexandria database"}, "ground_state": {"method": "r²SCAN+rVV10", "program": "dft", "energy_above_hull_meV_per_atom": 69, "magnetic_order": "none"}, "notes_on_the_results": {"notes": ["Without the coupling, the valence edge at the zone-boundary point k = (0, 0, 1.5) has three levels within 232 meV. With it, the second pair of levels there lies 13 meV lower than the first, and the third 237 meV lower. The closest fit to one threefold level has a split-off energy of 19 meV. That doesn't count as a value, since unrelated levels can fit so small an energy by chance.", "Without the coupling, the conduction edge at the zone-boundary point k = (0, 0, 1.5) has three levels within 508 meV. With it, the second pair of levels there lies 487 meV higher than the first, and the third 652 meV higher. The closest fit to one threefold level has a split-off energy of 301 meV. That doesn't count as a value, since levels so far apart may be unrelated, and fit by chance."]}, "run_times": {"this_property": ["r²SCAN single point, 2 runs (15 atoms): 12 s (3×3×3 k-mesh) and 20 s (4×4×4 k-mesh) on 4 vCPUs (Intel Xeon).", "r²SCAN single point with band energies (15 atoms, 3×3×3 k-mesh, bands at 30 k-points): 12 s on 16 vCPUs (Intel Xeon).", "r²SCAN single point with band energies (15 atoms, 3×3×3 k-mesh, bands at 3 k-points): 12 s on 4 vCPUs (Intel Xeon).", "r²SCAN+SOC single point with band energies (15 atoms, 3×3×3 k-mesh, with a search for the band edges over many further k-points): 19 s on 16 vCPUs (Intel Xeon).", "Together these used 11 vCPU-minutes."]}}